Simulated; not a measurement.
{"formula": "Y2MgSe4", "space_group": "Fd-3m", "property": "self-trapping of a carrier as a small polaron", "of": {"carrier": "electron"}, "method": {"name": "r²SCAN+rVV10 supercell at one k-point, searched from several distortions in PBEsol, with the carrier's self-interaction avoided by taking its energy from an orbital of the distorted, neutral cell and its forces from a run with a twentieth of it", "program": "VASP 6.6.1, with our DFT code for the permittivities", "known_error": "In 34 cases in oxides and halides, of which only three were free holes, it agreed with measurement on whether a carrier traps itself."}, "notes": ["A starting distortion around a single atom was calculated for Y, and for no other element.", "The remaining notes are on the crystal's structure and ground state.", "The gap in r²SCAN+rVV10 is typically 20 to 30% too narrow, by our tests."], "values": {"trapping_energy_eV": 0.0}, "structure": {"origin_choice": 2, "cell": {"a": 11.588}, "sites": [["Y", "16c", 0, 0, 0], ["Mg", "8b", 0.375, 0.375, 0.375], ["Se", "32e", 0.2459, 0.2459, 0.2459]], "relaxed_in": "r²SCAN+rVV10", "starting_structure": "a calculated one from the Materials Project"}, "ground_state": {"method": "r²SCAN+rVV10", "program": "our DFT code", "energy_above_hull_meV_per_atom": 7, "magnetic_order": "none"}, "notes_on_the_results": {"notes": ["The supercell has 56 atoms, and its images lie 11.6 Å apart. In that cell, at one mean-value k-point, away from Γ, VASP relaxed two starting distortions with PBEsol, in which none bound the electron, and then the likeliest of them with r²SCAN+rVV10. In r²SCAN+rVV10, at that k-point, the undistorted cell's lowest empty orbital is 73% on Y, 16% on Se and 11% on Mg, counting only what lies within spheres about the atoms, which would miss much of it if it is s-like.", "No self-trapped electron was found. From the likeliest starting structure it spread too far to count as localised in both functionals, even when the forces that it exerts on the atoms were artificially increased. So the trapping energy is given as 0. A large polaron, wider than the cell, isn't ruled out."]}, "run_times": {"this_property": ["Our DFT code, r²SCAN single point, 2 runs (14 atoms): 11 s (3×3×3 k-mesh) and 12 s (5×5×5 k-mesh) on 4 vCPUs (AMD EPYC).", "Our DFT code, r²SCAN single point with band energies, 2 runs (14 atoms, 3×3×3 k-mesh): 8 s (bands at 2 k-points) and 14 s (bands at 22 k-points) on 4 vCPUs (AMD EPYC).", "Our DFT code, r²SCAN DFPT Γ-point phonons, permittivity and Born charges with their ground state (14 atoms, 4×4×4 k-mesh, further k-points of its own for the field's response): 64 s on 16 vCPUs (AMD EPYC)."]}}